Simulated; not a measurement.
{"formula": "CaZn2In", "space_group": "Fm-3m", "property": "orbital make-up of the electronic states", "method": {"name": "r²SCAN, with Löwdin's projections of the states", "program": "our DFT code", "known_error": "In our tests on 61 crystals, our DFT code and VASP agreed within 0.05 eV on a centre and 1 point on a share nine times in ten, but another choice of orbitals often changes a share by 10 to 60% of itself, and typically moves a centre by 0.1 eV, or by 0.3 for an early metal's d and 0.7 for a metal's p."}, "notes": ["Our DFT code projects the states on free atoms' orbitals, made orthogonal by Löwdin's method, and our own script averages over energy, so counts and shares are approximate.", "A shell's centre is the mean energy of the middle 80% of its filled states, over all its element's atoms, and its marks are the means around their 10% and 90% points. Its count includes its share of the bonds, so a formally empty shell has one too.", "In our tests against measurement (in arXiv:1505.05245 and arXiv:2007.11150), r²SCAN put the d states of Zn and Cd 1.6 to 3.2 eV too high.", "Energies are from the Fermi level, and states are counted down to −17 eV. A shell may have gaps between its marks, so its centre is a mean and needn't be a level. Weight in a distant band can pull a mark far out, and the centre too.", "Densities of states are of both spins, and are converged to about 5%, except beside narrow peaks and in dips. Those at the Fermi level are averaged over about 0.1 eV, so beside a steep edge they take in its tail.", "The empty d shell of Ca is projected on for the shares, and not for the counts.", "The d shell of Ca is wide enough to take in part of the neighbours' states, so its weight at the Fermi level can be too high.", "These states are calculated without spin–orbit coupling, which would split In 5p."], "caution": "Some of these results are doubtful; see the notes after them.", "values": {"filled_shells": {"Zn 3d": {"electrons_per_atom": 10.0, "centre_eV": -7.81, "lower_mark_eV": -8.0, "upper_mark_eV": -7.7}, "In 5s": {"electrons_per_atom": 1.6, "centre_eV": -6.12, "lower_mark_eV": -8.5, "upper_mark_eV": -2.7}, "In 5p": {"electrons_per_atom": 3.6, "centre_eV": -2.85, "lower_mark_eV": -6.1, "upper_mark_eV": -0.9}}, "states_at_the_fermi_level_per_eV_per_atom": 0.27, "mean_states_per_eV_per_atom_in_ranges_from_the_fermi_level": {"−1.5 to 0 eV": 0.31, "−0.3 to 0 eV": 0.25, "0 to 0.3 eV": 0.37, "0 to 1.5 eV": 0.35}, "shares_at_the_fermi_level_percent": {"Ca 3d": 26, "In 5p": 24, "In 5s": 6, "Zn 3d": 1, "the rest": 43}, "states_at_the_fermi_level_per_eV_per_atom_of_its_element": {"Ca 3d": 0.28, "Zn 3d": 0.004, "In 5s": 0.065, "In 5p": 0.26}}, "structure": {"cell": {"a": 6.866}, "sites": [["Ca", "4a", 0, 0, 0], ["Zn", "8c", 0.25, 0.25, 0.25], ["In", "4b", 0.5, 0.5, 0.5]], "relaxed_in": "r²SCAN", "starting_structure": "a calculated one from the Alexandria database"}, "ground_state": {"method": "r²SCAN", "program": "our DFT code", "energy_above_hull_meV_per_atom": 140, "magnetic_order": "none"}, "notes_on_the_results": {"notes": ["Within 1.5 eV of the Fermi level the density of states, per eV and atom and averaged over about 0.1 eV, is highest (0.50) at +1.10 eV. Within 1.5 eV of the Fermi level it is lowest (0.12) at +0.75 eV.", "The rest of the states lies in shells that aren't named, such as most elements' outer s, or in no orbital, as between the atoms. At the Fermi level it is so large that the named shells are a poor description. Most metals' empty p shells aren't projected on, so their neighbours' counts and shares take in part of that weight."]}, "run_times": {"this_property": ["Our DFT code, r²SCAN single point with density of states, 2 runs (4 atoms, 9×9×9 k-mesh, 17×17×17 k-mesh for the density of states): 12 to 15 s each on 4 vCPUs (Intel Xeon).", "Of these, the runs added for the analysis of the shells (methods run: r²SCAN) used 60 vCPU-seconds.", "Of these, the runs added for the analysis of the Fermi level (methods run: r²SCAN) used 48 vCPU-seconds.", "A calculation may also rest on runs that weren't added for it."]}}